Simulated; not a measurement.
{"formula": "BaMgSiO4", "space_group": "P6_3", "property": "infrared spectrum", "method": {"name": "r²SCAN, from the harmonic vibrations at Γ and the Born charges", "program": "dft", "known_error": "In our tests of r²SCAN on 200 measured infrared and Raman lines of 41 crystals, half of the frequencies were within 1.6% and nine in ten within 7%, soft ones worst, but no intensity was compared with a measurement."}, "notes": ["By symmetry, the optical modes are 21E2, seen in Raman spectra alone; 20A + 20E1, seen in both Raman and infrared spectra; and 21B, seen in neither.", "Only a few kinds of bond are examined in naming a mode's motion, so it may also stretch others.", "The lines are at their harmonic, transverse frequencies. Stability away from Γ wasn't calculated. Intensities are areas, averaged over directions and for a mole of the formula as it's written. A relative one has the largest as 100, and is null where symmetry forbids the line. Brackets give the direction of the field that is absorbed. Only the main shares of the kinetic energy are given.", "The remaining notes are on the crystal's structure and ground state.", "The gap in r²SCAN is typically 20 to 30% too narrow, by our tests."], "caution": "Some of these results are doubtful; see the notes after them.", "values": {"infrared_active_lines": 40, "strongest_line_cm-1": 911, "its_intensity_km_per_mol": 1104, "total_intensity_km_per_mol": 4094, "highest_polar_longitudinal_frequency_cm-1": 997, "lines": [{"frequency_cm-1": 29, "symmetry": "E1 (⊥ c)", "relative_intensity": 4, "raman_active": true, "kinetic_energy": "O 53%, Ba 39%"}, {"frequency_cm-1": 53, "symmetry": "E2", "relative_intensity": null, "raman_active": true, "kinetic_energy": "Ba 66%, O 26%"}, {"frequency_cm-1": 55, "symmetry": "B", "relative_intensity": null, "raman_active": false, "kinetic_energy": "Ba 69%, O 27%"}, {"frequency_cm-1": 67, "symmetry": "A (∥ c)", "relative_intensity": 0, "raman_active": true, "kinetic_energy": "Ba 93%"}, {"frequency_cm-1": 72, "symmetry": "B", "relative_intensity": null, "raman_active": false, "kinetic_energy": "O 55%, Ba 42%"}, {"frequency_cm-1": 75, "symmetry": "E1 (⊥ c)", "relative_intensity": 1, "raman_active": true, "kinetic_energy": "Ba 62%, O 30%"}, {"frequency_cm-1": 78, "symmetry": "E2", "relative_intensity": null, "raman_active": true, "kinetic_energy": "Ba 67%, O 26%"}, {"frequency_cm-1": 82, "symmetry": "A (∥ c)", "relative_intensity": 2, "raman_active": true, "kinetic_energy": "Ba 59%, O 35%"}, {"frequency_cm-1": 83, "symmetry": "E2", "relative_intensity": null, "raman_active": true, "kinetic_energy": "Ba 81%"}, {"frequency_cm-1": 91, "symmetry": "E1 (⊥ c)", "relative_intensity": 1, "raman_active": true, "kinetic_energy": "Ba 59%, O 36%"}, {"frequency_cm-1": 91, "symmetry": "E2", "relative_intensity": null, "raman_active": true, "kinetic_energy": "Ba 48%, O 37%"}, {"frequency_cm-1": 101, "symmetry": "B", "relative_intensity": null, "raman_active": false, "kinetic_energy": "Ba 78%, O 15%"}, {"frequency_cm-1": 108, "symmetry": "E1 (⊥ c)", "relative_intensity": 3, "raman_active": true, "kinetic_energy": "O 54%, Ba 37%"}, {"frequency_cm-1": 113, "symmetry": "A (∥ c)", "relative_intensity": 3, "raman_active": true, "kinetic_energy": "O 57%, Ba 28%"}, {"frequency_cm-1": 123, "symmetry": "E2", "relative_intensity": null, "raman_active": true, "kinetic_energy": "O 71%, Ba 18%", "motion": "turns SiO₄ groups"}, {"frequency_cm-1": 125, "symmetry": "A (∥ c)", "relative_intensity": 8, "raman_active": true, "kinetic_energy": "Ba 57%, O 31%"}, {"frequency_cm-1": 128, "symmetry": "B", "relative_intensity": null, "raman_active": false, "kinetic_energy": "Ba 83%"}, {"frequency_cm-1": 152, "symmetry": "E1 (⊥ c)", "relative_intensity": 12, "raman_active": true, "kinetic_energy": "O 50%, Ba 26%"}, {"frequency_cm-1": 155, "symmetry": "E2", "relative_intensity": null, "raman_active": true, "kinetic_energy": "O 65%, Si 21%", "motion": "shifts SiO₄ groups"}, {"frequency_cm-1": 160, "symmetry": "B", "relative_intensity": null, "raman_active": false, "kinetic_energy": "O 65%, Ba 16%"}, {"frequency_cm-1": 166, "symmetry": "A (∥ c)", "relative_intensity": 0, "raman_active": true, "kinetic_energy": "O 76%", "motion": "turns SiO₄ groups"}, {"frequency_cm-1": 176, "symmetry": "E1 (⊥ c)", "relative_intensity": 3, "raman_active": true, "kinetic_energy": "O 58%, Ba 15%"}, {"frequency_cm-1": 178, "symmetry": "A (∥ c)", "relative_intensity": 0, "raman_active": true, "kinetic_energy": "O 57%, Si 22%, Mg 20%", "motion": "shifts SiO₄ groups"}, {"frequency_cm-1": 188, "symmetry": "B", "relative_intensity": null, "raman_active": false, "kinetic_energy": "O 56%, Mg 24%"}, {"frequency_cm-1": 200, "symmetry": "E2", "relative_intensity": null, "raman_active": true, "kinetic_energy": "O 74%"}, {"frequency_cm-1": 206, "symmetry": "E1 (⊥ c)", "relative_intensity": 0, "raman_active": true, "kinetic_energy": "O 70%"}, {"frequency_cm-1": 220, "symmetry": "E2", "relative_intensity": null, "raman_active": true, "kinetic_energy": "O 65%, Si 19%"}, {"frequency_cm-1": 226, "symmetry": "B", "relative_intensity": null, "raman_active": false, "kinetic_energy": "O 56%, Si 25%, Mg 17%", "motion": "shifts SiO₄ groups"}, {"frequency_cm-1": 233, "symmetry": "E2", "relative_intensity": null, "raman_active": true, "kinetic_energy": "O 65%, Mg 15%"}, {"frequency_cm-1": 235, "symmetry": "A (∥ c)", "relative_intensity": 0, "raman_active": true, "kinetic_energy": "O 62%, Si 20%, Mg 17%"}, {"frequency_cm-1": 246, "symmetry": "B", "relative_intensity": null, "raman_active": false, "kinetic_energy": "O 59%, Si 26%", "motion": "shifts SiO₄ groups"}, {"frequency_cm-1": 249, "symmetry": "E1 (⊥ c)", "relative_intensity": 0, "raman_active": true, "kinetic_energy": "O 73%"}, {"frequency_cm-1": 282, "symmetry": "B", "relative_intensity": null, "raman_active": false, "kinetic_energy": "O 77%"}, {"frequency_cm-1": 291, "symmetry": "A (∥ c)", "relative_intensity": 0, "raman_active": true, "kinetic_energy": "O 74%, Mg 23%"}, {"frequency_cm-1": 310, "symmetry": "E2", "relative_intensity": null, "raman_active": true, "kinetic_energy": "O 73%, Mg 26%", "motion": "bends SiO₄ groups"}, {"frequency_cm-1": 327, "symmetry": "B", "relative_intensity": null, "raman_active": false, "kinetic_energy": "O 53%, Mg 42%"}, {"frequency_cm-1": 337, "symmetry": "E1 (⊥ c)", "relative_intensity": 9, "raman_active": true, "kinetic_energy": "O 58%, Mg 40%"}, {"frequency_cm-1": 347, "symmetry": "A (∥ c)", "relative_intensity": 2, "raman_active": true, "kinetic_energy": "O 66%, Mg 29%"}, {"frequency_cm-1": 349, "symmetry": "B", "relative_intensity": null, "raman_active": false, "kinetic_energy": "Mg 53%, O 40%"}, {"frequency_cm-1": 350, "symmetry": "E2", "relative_intensity": null, "raman_active": true, "kinetic_energy": "Mg 49%, O 47%"}, {"frequency_cm-1": 354, "symmetry": "A (∥ c)", "relative_intensity": 14, "raman_active": true, "kinetic_energy": "O 56%, Mg 43%"}, {"frequency_cm-1": 369, "symmetry": "E1 (⊥ c)", "relative_intensity": 10, "raman_active": true, "kinetic_energy": "O 54%, Mg 40%"}, {"frequency_cm-1": 390, "symmetry": "B", "relative_intensity": null, "raman_active": false, "kinetic_energy": "O 73%, Mg 18%"}, {"frequency_cm-1": 397, "symmetry": "A (∥ c)", "relative_intensity": 6, "raman_active": true, "kinetic_energy": "O 61%, Mg 29%"}, {"frequency_cm-1": 407, "symmetry": "B", "relative_intensity": null, "raman_active": false, "kinetic_energy": "O 80%", "motion": "bends SiO₄ groups"}, {"frequency_cm-1": 408, "symmetry": "E1 (⊥ c)", "relative_intensity": 18, "raman_active": true, "kinetic_energy": "O 69%, Mg 26%", "motion": "bends SiO₄ groups"}, {"frequency_cm-1": 408, "symmetry": "E2", "relative_intensity": null, "raman_active": true, "kinetic_energy": "O 76%, Mg 15%", "motion": "bends SiO₄ groups"}, {"frequency_cm-1": 422, "symmetry": "A (∥ c)", "relative_intensity": 4, "raman_active": true, "kinetic_energy": "O 71%, Mg 18%", "motion": "bends SiO₄ groups"}, {"frequency_cm-1": 435, "symmetry": "E2", "relative_intensity": null, "raman_active": true, "kinetic_energy": "O 63%, Mg 28%", "motion": "bends SiO₄ groups"}, {"frequency_cm-1": 438, "symmetry": "E1 (⊥ c)", "relative_intensity": 8, "raman_active": true, "kinetic_energy": "O 72%, Mg 18%", "motion": "bends SiO₄ groups"}, {"frequency_cm-1": 449, "symmetry": "A (∥ c)", "relative_intensity": 6, "raman_active": true, "kinetic_energy": "O 85%", "motion": "bends SiO₄ groups"}, {"frequency_cm-1": 459, "symmetry": "E1 (⊥ c)", "relative_intensity": 2, "raman_active": true, "kinetic_energy": "O 49%, Mg 43%"}, {"frequency_cm-1": 460, "symmetry": "B", "relative_intensity": null, "raman_active": false, "kinetic_energy": "O 77%", "motion": "bends SiO₄ groups"}, {"frequency_cm-1": 462, "symmetry": "E2", "relative_intensity": null, "raman_active": true, "kinetic_energy": "Mg 49%, O 46%", "motion": "stretches Mg–O"}, {"frequency_cm-1": 521, "symmetry": "E1 (⊥ c)", "relative_intensity": 0, "raman_active": true, "kinetic_energy": "O 55%, Si 29%, Mg 16%", "motion": "bends SiO₄ groups"}, {"frequency_cm-1": 532, "symmetry": "A (∥ c)", "relative_intensity": 1, "raman_active": true, "kinetic_energy": "O 43%, Si 36%, Mg 20%", "motion": "bends SiO₄ groups"}, {"frequency_cm-1": 545, "symmetry": "E2", "relative_intensity": null, "raman_active": true, "kinetic_energy": "O 65%, Si 24%", "motion": "bends SiO₄ groups"}, {"frequency_cm-1": 553, "symmetry": "B", "relative_intensity": null, "raman_active": false, "kinetic_energy": "O 55%, Si 25%, Mg 20%", "motion": "bends SiO₄ groups"}, {"frequency_cm-1": 553, "symmetry": "E2", "relative_intensity": null, "raman_active": true, "kinetic_energy": "O 53%, Si 27%, Mg 20%", "motion": "bends SiO₄ groups"}, {"frequency_cm-1": 566, "symmetry": "E1 (⊥ c)", "relative_intensity": 7, "raman_active": true, "kinetic_energy": "O 62%, Si 21%, Mg 16%", "motion": "bends SiO₄ groups"}, {"frequency_cm-1": 579, "symmetry": "E1 (⊥ c)", "relative_intensity": 34, "raman_active": true, "kinetic_energy": "O 55%, Si 23%, Mg 22%", "motion": "bends SiO₄ groups"}, {"frequency_cm-1": 583, "symmetry": "E2", "relative_intensity": null, "raman_active": true, "kinetic_energy": "O 56%, Mg 24%, Si 20%", "motion": "bends SiO₄ groups"}, {"frequency_cm-1": 594, "symmetry": "A (∥ c)", "relative_intensity": 1, "raman_active": true, "kinetic_energy": "O 57%, Mg 27%, Si 16%", "motion": "bends SiO₄ groups"}, {"frequency_cm-1": 606, "symmetry": "B", "relative_intensity": null, "raman_active": false, "kinetic_energy": "O 62%, Mg 23%", "motion": "bends SiO₄ groups"}, {"frequency_cm-1": 621, "symmetry": "A (∥ c)", "relative_intensity": 2, "raman_active": true, "kinetic_energy": "O 63%, Mg 28%", "motion": "bends SiO₄ groups"}, {"frequency_cm-1": 625, "symmetry": "B", "relative_intensity": null, "raman_active": false, "kinetic_energy": "O 62%, Mg 29%", "motion": "bends SiO₄ groups"}, {"frequency_cm-1": 864, "symmetry": "A (∥ c)", "relative_intensity": 13, "raman_active": true, "kinetic_energy": "O 92%", "motion": "stretches Si–O"}, {"frequency_cm-1": 878, "symmetry": "E2", "relative_intensity": null, "raman_active": true, "kinetic_energy": "O 90%", "motion": "stretches Si–O"}, {"frequency_cm-1": 878, "symmetry": "B", "relative_intensity": null, "raman_active": false, "kinetic_energy": "O 94%", "motion": "stretches Si–O symmetrically"}, {"frequency_cm-1": 880, "symmetry": "E1 (⊥ c)", "relative_intensity": 1, "raman_active": true, "kinetic_energy": "O 88%", "motion": "stretches Si–O"}, {"frequency_cm-1": 911, "symmetry": "E1 (⊥ c)", "relative_intensity": 100, "raman_active": true, "kinetic_energy": "O 60%, Si 39%", "motion": "stretches Si–O antisymmetrically"}, {"frequency_cm-1": 915, "symmetry": "E2", "relative_intensity": null, "raman_active": true, "kinetic_energy": "O 60%, Si 40%", "motion": "stretches Si–O antisymmetrically"}, {"frequency_cm-1": 923, "symmetry": "A (∥ c)", "relative_intensity": 39, "raman_active": true, "kinetic_energy": "O 65%, Si 35%", "motion": "stretches Si–O antisymmetrically"}, {"frequency_cm-1": 925, "symmetry": "E2", "relative_intensity": null, "raman_active": true, "kinetic_energy": "O 65%, Si 34%", "motion": "stretches Si–O antisymmetrically"}, {"frequency_cm-1": 926, "symmetry": "E1 (⊥ c)", "relative_intensity": 34, "raman_active": true, "kinetic_energy": "O 66%, Si 33%", "motion": "stretches Si–O antisymmetrically"}, {"frequency_cm-1": 931, "symmetry": "A (∥ c)", "relative_intensity": 16, "raman_active": true, "kinetic_energy": "O 62%, Si 37%", "motion": "stretches Si–O antisymmetrically"}, {"frequency_cm-1": 932, "symmetry": "B", "relative_intensity": null, "raman_active": false, "kinetic_energy": "O 58%, Si 42%", "motion": "stretches Si–O antisymmetrically"}, {"frequency_cm-1": 950, "symmetry": "B", "relative_intensity": null, "raman_active": false, "kinetic_energy": "O 56%, Si 44%", "motion": "stretches Si–O antisymmetrically"}, {"frequency_cm-1": 954, "symmetry": "A (∥ c)", "relative_intensity": 0, "raman_active": true, "kinetic_energy": "O 57%, Si 43%", "motion": "stretches Si–O antisymmetrically"}, {"frequency_cm-1": 968, "symmetry": "E1 (⊥ c)", "relative_intensity": 3, "raman_active": true, "kinetic_energy": "O 62%, Si 38%", "motion": "stretches Si–O antisymmetrically"}, {"frequency_cm-1": 969, "symmetry": "E2", "relative_intensity": null, "raman_active": true, "kinetic_energy": "O 63%, Si 37%", "motion": "stretches Si–O antisymmetrically"}, {"frequency_cm-1": 988, "symmetry": "B", "relative_intensity": null, "raman_active": false, "kinetic_energy": "O 65%, Si 35%", "motion": "stretches Si–O antisymmetrically"}]}, "structure": {"cell": {"a": 9.128, "c": 8.757}, "sites": [["Ba", "2a", 0, 0, 0], ["Ba", "2b", "1/3", "2/3", 0.0172], ["Ba", "2b", "1/3", "2/3", 0.5247], ["Mg", "6c", 0.0124, 0.3317, 0.2132], ["Si", "6c", 0.0116, 0.3398, 0.8179], ["O", "6c", 0.0619, 0.3498, 0.9982], ["O", "6c", 0.0908, 0.236, 0.7326], ["O", "6c", 0.0939, 0.5343, 0.7568], ["O", "6c", 0.194, 0.7632, 0.3005]], "relaxed_in": "r²SCAN", "starting_structure": "a calculated one from the Materials Project"}, "ground_state": {"method": "r²SCAN", "program": "dft", "energy_above_hull_meV_per_atom": 22, "magnetic_order": "none"}, "notes_on_the_results": {"notes": ["The Born charges, as means over directions and each element's atoms, are 2.65 for Ba, 1.91 for Mg, 2.86 for Si and −1.85 for O. A line's dipole needn't follow from the mean Born charges, since their principal values run from −2.49 to −1.38 for O.", "The polar mode at 29 cm⁻¹ is so soft that a small error in the forces would move it far."]}, "run_times": {"this_property": ["r²SCAN DFPT Γ-point phonons, permittivity and Born charges with their ground state (42 atoms, 3×3×3 k-mesh, further k-points of its own for the field's response): 3.3 min on 16 vCPUs (AMD EPYC)."]}}